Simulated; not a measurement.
{"formula": "Y4MnSe7", "space_group": "Cm", "property": "piezoelectric response", "method": {"name": "r²SCAN+rVV10, from the Berry phases and stresses of strained cells, the Born charges and the vibrations at Γ, at 0 K, with those charges from Berry phases, and with the electronic permittivity in HSE06, in its magnetic order and averaged over that order's domains", "program": "dft", "known_error": "In our tests of r²SCAN on three crystals like wurtzite, d₃₃ was 2 to 20% from the measured one, and a soft crystal's coefficients, or those whose electrons' and atoms' parts largely cancel, can be much further off; none of those tests was on a magnet."}, "notes": ["Perturbation theory here doesn't take r²SCAN with spin, so the electronic permittivity, on which k² and g rest in part, is HSE06's. In our tests HSE06's electronic permittivity was 5% below the measured one in MnO, and 7 to 25% below PBEsol+U's in four oxides.", "The coefficients are the independent ones of one structural domain, in Voigt's notation, with x along a and y in the plane of a and b. e is for a held strain, and d for a free crystal. Both change sign in the inverted crystal.", "The remaining notes are on the crystal's structure and ground state.", "Without a U, the gap in r²SCAN+rVV10 of a compound with moments on an open d shell can be several times too narrow.", "r²SCAN+rVV10 can choose the wrong magnetic order, or give one to a crystal that really has none."], "caution": "Some of these results are doubtful; see the notes after them.", "values": {"largest_longitudinal_e_C_per_m2": null, "largest_longitudinal_d_pC_per_N": null, "largest_shear_d_pC_per_N": null, "size_of_hydrostatic_d_pC_per_N": null, "largest_longitudinal_g_mV_m_per_N": null, "largest_thickness_coupling_k2_percent": null, "largest_shear_thickness_coupling_k2_percent": null, "largest_clamped_film_e31f_C_per_m2": null, "largest_harvesting_figure_GPa": null, "e_C_per_m2": null, "d_pC_per_N": null}, "structure": {"cell": {"a": 13.043, "b": 3.947, "c": 11.974, "beta": 105.32}, "sites": [["Y", "2a", 0, 0, 0], ["Y", "2a", 0.121, 0, 0.4387], ["Y", "2a", 0.307, 0, 0.2], ["Y", "2a", 0.6928, 0, 0.794], ["Mn", "2a", 0.8901, 0, 0.5827], ["Se", "2a", 0.0354, 0, 0.7819], ["Se", "2a", 0.2757, 0, 0.6528], ["Se", "2a", 0.3383, 0, 0.9529], ["Se", "2a", 0.5096, 0, 0.5215], ["Se", "2a", 0.6612, 0, 0.0563], ["Se", "2a", 0.7516, 0, 0.3659], ["Se", "2a", 0.967, 0, 0.2224]], "relaxed_in": "r²SCAN+rVV10", "starting_structure": "a guess, made by putting other elements into another crystal's structure, and relaxing or resizing it with learned potentials"}, "ground_state": {"method": "r²SCAN+rVV10", "program": "dft", "energy_above_hull_meV_per_atom": 22, "magnetic_order": "antiferromagnetic"}, "notes_on_the_results": {"notes": ["Those differ slightly, which adds to the error of any difference between the runs, and can by itself fail a check.", "The numbers that follow are only as calculated, and are too unsure to count as results. A small error in the forces would change the coefficients e by more than a quarter, mostly through the vibration at 23 cm⁻¹. That vibration's kinetic energy is 69% Se and 30% Y.", "Piezoelectric stress coefficients, with x along a and y in the plane of a and b: e₁₁ = −0.24, e₁₂ = −0.34, e₁₃ = 0.10, e₁₅ = 0.48, e₂₄ = 0.00, e₂₆ = −0.04, e₃₁ = −0.42, e₃₂ = −0.70, e₃₃ = −0.15 and e₃₅ = 1.12 C/m².", "Elastic constants, with the atoms free and no field: C₁₁ = 105, C₁₂ = 41.4, C₁₃ = 49.6, C₂₂ = 136, C₂₃ = 41.8, C₃₃ = 111, C₄₄ = 26.2, C₅₅ = 24.3, C₆₆ = 42.8, C₁₅ = −1.8, C₂₅ = 2.1, C₃₅ = −3.3 and C₄₆ = 0.1 GPa.", "The longitudinal e is largest in size along (x, y, z) = (0.62, 0.00, 0.79), at +0.93 C/m². Of that, +0.04 comes from the electrons with the atoms held, and +0.89 from the atoms' shifts, to which the vibration at 23 cm⁻¹ (69% Se and 30% Y, by kinetic energy) gives +0.77.", "The coupling k² of a plate's longitudinal thickness vibration is too unsure to count as a result, since a strain or a vibration is so soft that a small error in its stiffness would change it by more than a quarter. A shear thickness vibration's k² is too unsure to count as a result, since a small error in the forces would change it by more than a quarter.", "A clamped film's transverse coefficient e₃₁,f is too unsure to count as a result, since a small error in the forces would change it by more than a quarter.", "The strain coefficients d are too unsure to count one by one, since together they would change by more than a quarter with C₁₁, C₂₂, … C₆₆ each 1 GPa stiffer and the vibrations stiffer by their likely error. Most of that change comes from the vibrations, the lowest of which is at 23 cm⁻¹. So stiffened, the largest longitudinal d would be 17.4 pC/N and the largest shear coefficient would be 31.7 pC/N. A plate's largest voltage coefficient g is less sensitive, and is 56.8 mV m/N in size, with the field along (x, y, z) = (0.65, 0.00, 0.76). The hydrostatic coefficient is too unsure to count as a result, since a small error in the forces would change it by more than a quarter.", "Those oversensitive figures came out as follows: the longitudinal k² 2.6%, the shear k² 12.8%, e₃₁,f 1.97 C/m², e₃₁,f²/ε 9.7 GPa, the largest longitudinal d 25.9 pC/N, the largest shear coefficient 47.1 pC/N and the hydrostatic coefficient 5.4 pC/N.", "For comparison, the crystal was relaxed again and calculated wholly in PBEsol, with a U of 3.9 eV on Mn, without dispersion forces. Its volume there is 1.8% smaller. Its gap on the k-mesh is then 0.62 eV. That gives a largest longitudinal e of 0.32 C/m² and d of 4.8 pC/N. That relaxation, and any run in PBEsol with phonons or Berry phases, count in this record's times, but not in its values."]}, "run_times": {"this_property": ["r²SCAN+rVV10 finite-difference Γ-point phonons with their ground state (24 atoms, 48 k-points, spin-polarised): 65 min on 16 vCPUs (AMD EPYC).", "r²SCAN+rVV10 single point with Berry-phase polarisation, 86 runs (24 atoms, spin-polarised): from 63 s (75 k-points) to 6.1 min (120 k-points) on 16 vCPUs, summing to 3.8 h.", "HSE06 single point (24 atoms, 18 k-points, spin-polarised): 91 s on 16 vCPUs (AMD EPYC).", "HSE06 DFPT permittivity and Born charges with their ground state (24 atoms, 18 k-points, further k-points of its own for the field's response, spin-polarised): 5.1 h on 32 vCPUs (Intel Xeon).", "r²SCAN+rVV10 finite-difference Γ-point phonons with their ground state (24 atoms, 160 k-points, spin-polarised): 8.7 h on 16 vCPUs (AMD EPYC).", "PBEsol+U single point, 3 runs (24 atoms, spin-polarised): from 12 s (18 k-points) to 2.5 min (96 k-points) on 16 vCPUs, summing to 3.3 min.", "PBEsol+U relaxation (24 atoms, 32 k-points, spin-polarised, 6 steps): 41 s on 16 vCPUs (AMD EPYC).", "PBEsol+U single point with band energies, 3 runs (24 atoms, 80 k-points, spin-polarised): from 43 s (bands at 15 k-points) to 5.0 min (bands at 129 k-points) on 16 vCPUs, summing to 8.4 min.", "PBEsol+U DFPT Γ-point phonons, permittivity and Born charges with their ground state (24 atoms, 48 k-points, further k-points of its own for the field's response, spin-polarised): 52 min on 16 vCPUs (Intel Xeon).", "PBEsol+U single point with Berry-phase polarisation, 13 runs (24 atoms, 75 k-points, spin-polarised): 42 s to 3.0 min each on 16 vCPUs, summing to 21 min.", "Together these used 403 vCPU-hours."]}}